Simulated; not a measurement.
{"formula": "Nb6Mo5Zn", "space_group": "Immm", "property": "orbital make-up of the electronic states", "method": {"name": "r²SCAN, with Löwdin's projections of the states", "program": "our DFT code", "known_error": "In our tests on 61 crystals, our DFT code and VASP agreed within 0.05 eV on a centre and 1 point on a share nine times in ten, but another choice of orbitals often changes a share by 10 to 60% of itself, and typically moves a centre by 0.1 eV, or by 0.3 for an early metal's d and 0.7 for a metal's p."}, "notes": ["Our DFT code projects the states on free atoms' orbitals, made orthogonal by Löwdin's method, and our own script averages over energy, so counts and shares are approximate.", "A shell's centre is the mean energy of the middle 80% of its filled states, over all its element's atoms, and its marks are the means around their 10% and 90% points. Its count includes its share of the bonds, so a formally empty shell has one too.", "In our tests against measurement (in arXiv:1505.05245 and arXiv:2007.11150), r²SCAN put the d states of Zn and Cd 1.6 to 3.2 eV too high.", "Energies are from the Fermi level, and states are counted down to −17 eV. A shell may have gaps between its marks, so its centre is a mean and needn't be a level. Weight in a distant band can pull a mark far out, and the centre too.", "Densities of states are of both spins, and are converged to about 5%, except beside narrow peaks and in dips. Those at the Fermi level are averaged over about 0.1 eV, so beside a steep edge they take in its tail.", "The rest of the states lies in shells that aren't named, such as most elements' outer s, or in no orbital, as between the atoms. Most metals' empty p shells aren't projected on, so their neighbours' counts and shares take in part of that weight."], "structure": {"cell": {"a": 4.523, "b": 6.455, "c": 13.661}, "sites": [["Nb", "4g", 0, 0.2424, 0], ["Nb", "8l", 0, 0.2523, 0.332], ["Mo", "2b", 0, 0.5, 0.5], ["Mo", "4i", 0, 0, 0.1679], ["Mo", "4j", 0.5, 0, 0.3388], ["Zn", "2c", 0.5, 0.5, 0]], "relaxed_in": "r²SCAN", "starting_structure": "a calculated one from the Alexandria database"}, "values": {"filled_shells": {"Nb 4d": {"electrons_per_atom": 4.2, "centre_eV": -2.17, "lower_mark_eV": -3.9, "upper_mark_eV": -0.6}, "Mo 4d": {"electrons_per_atom": 5.3, "centre_eV": -2.07, "lower_mark_eV": -3.8, "upper_mark_eV": -0.6}, "Zn 3d": {"electrons_per_atom": 9.9, "centre_eV": -7.17, "lower_mark_eV": -7.2, "upper_mark_eV": -7.1}}, "states_at_the_fermi_level_per_eV_per_atom": 0.6, "mean_states_per_eV_per_atom_in_ranges_from_the_fermi_level": {"−1.5 to 0 eV": 1.1, "−0.3 to 0 eV": 0.68, "0 to 0.3 eV": 0.56, "0 to 1.5 eV": 0.57}, "shares_at_the_fermi_level_percent": {"Nb 4d": 45, "Mo 4d": 36, "the rest": 19}, "states_at_the_fermi_level_per_eV_per_atom_of_its_element": {"Nb 4d": 0.54, "Mo 4d": 0.52, "Zn 3d": 0.028}}, "ground_state": {"method": "r²SCAN", "program": "our DFT code", "energy_above_hull_meV_per_atom": 43, "magnetic_order": "none"}, "notes_on_the_results": {"notes": ["Within 1.5 eV of the Fermi level the density of states, per eV and atom and averaged over about 0.1 eV, is highest (1.38) at −0.90 eV. Within 1.5 eV of the Fermi level it is lowest (0.48) at +1.15 eV."]}, "run_times": {"this_property": ["Our DFT code, r²SCAN single point with density of states (12 atoms, 8×8×8 k-mesh, 15×15×15 k-mesh for the density of states): 62 s on 16 vCPUs (AMD EPYC)."]}}